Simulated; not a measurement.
{"formula": "Sr4Rh", "space_group": "Fdd2", "property": "Bader charges", "method": {"name": "r²SCAN, with Bader's analysis of the density", "program": "our DFT code", "known_error": "In our tests on over 100 crystals, our DFT code's and VASP's mean charges of an element differed by 0.01 e in the median, and by about 0.3 e at most, in perchlorates, where our DFT code's match a calculation with all the electrons."}, "notes": ["Sites are numbered by element in the order of the structure's list, and are given only where an element's atoms differ by 0.05 e or more.", "A Bader charge is not an oxidation state: in a salt it's usually smaller, and in an alloy it also counts how the atoms share the space.", "Our own script averages the atoms' charges, and gives any maximum of the density on a bond between two like atoms of a non-metal or metalloid to those atoms.", "Electrons between the atoms, as in an electride, count as an atom's unless the density has a maximum there."], "structure": {"cell": {"a": 14.1, "b": 14.665, "c": 8.618}, "sites": [["Sr", "16b", 0.1177, 0.0827, 0], ["Sr", "16b", 0.1178, 0.0895, 0.4806], ["Rh", "8a", 0, 0, 0.2329]], "relaxed_in": "r²SCAN", "starting_structure": "a calculated one from the Open Quantum Materials Database"}, "values": {"mean_charges_e": {"Sr": 0.71, "Rh": -2.84}, "charges_of_unlike_sites_e": {"Sr1": 0.41, "Sr2": 1.01}, "mean_basin_volumes_Å3": {"Sr": 40.1, "Rh": 62.2}}, "ground_state": {"method": "r²SCAN", "program": "our DFT code", "energy_above_hull_meV_per_atom": 1, "magnetic_order": "none"}, "run_times": {"this_property": ["Our DFT code, r²SCAN single point with Bader charges (10 atoms, 6×6×6 k-mesh): 63 s on 4 vCPUs (AMD EPYC)."]}}